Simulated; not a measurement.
{"title": "Selective deposition: Ru(tmm)(CO)₃ [tricarbonyl(trimethylenemethane)ruthenium] on a layer of the inhibitor nPrCOOH [butanoic acid] on methylated amorphous SiO₂ (a model of SiOCH), with 2.8 Si–CH₃ and 1.4 OH per nm²", "layer": {"each_molecule_binds_by": "nPrCOOH + OH* → C₄H₇O₂* + H₂O", "molecules_in_the_full_cell": 1, "molecules_per_nm2": 0.7, "note": "The layer is taken as given here, whether or not it would form and last at a process's temperature."}, "notation": "A star marks what is bound to the surface, and an inhibitor's group is written as its formula in square brackets.", "series": [{"series": "Selective deposition: Ru(tmm)(CO)₃ [tricarbonyl(trimethylenemethane)ruthenium] on a layer of nPrCOOH [butanoic acid] on each surface", "what_changes": "the surface"}, {"series": "Selective deposition: each precursor on a layer of nPrCOOH [butanoic acid] on methylated amorphous SiO₂ (a model of SiOCH), with 2.8 Si–CH₃ and 1.4 OH per nm²", "what_changes": "the precursor"}, {"series": "Selective deposition: Ru(tmm)(CO)₃ [tricarbonyl(trimethylenemethane)ruthenium] on a layer of each inhibitor on methylated amorphous SiO₂ (a model of SiOCH), with 2.8 Si–CH₃ and 1.4 OH per nm²", "what_changes": "the inhibitor"}], "method": {"slab": "The slab was cut from a glass that the learned potential PET-MAD-S 1.6 quenched from the melt, and that r²SCAN+rVV10 relaxed to zero stress. Its lower part is held, and the cut bonds there are capped with H or OH. That potential chose which silanols to condense, and CH₃ then took the place of four of the six OH that were left. One OH lies in the open, and the other is sheltered, on a Si that also bears a CH₃. r²SCAN+rVV10 relaxed that, and found none of a learned potential's annealed forms lower. Learned potentials proposed the layer's packing. For this record DFT relaxed all but the 34 held atoms of the slab's 120 (Si₂₉C₈H₂₆O₅₇), in a periodic cell of 12.05 by 12.04 Å at 91° (1.45 nm²) that is 30 Å high.", "dft": "Plane-wave PAW DFT, with a cutoff of 540 eV (around which the plane waves fade out), the Γ point alone, Gaussian smearing of 0.01 eV and a dipole correction. Each gas is one molecule in a box, at the same cutoff. Structures were converged on r²SCAN+rVV10's own forces, to 0.05 eV/Å, or at worst 0.1, unless a doubt says otherwise, by our optimiser, in which a learned potential only chooses the next point. Each energy is then a single point with a search for lower electronic states, magnetic ones included. The values in HSE06-D3(BJ), optB88-vdW, rev-vdW-DF2 and ωB97M-V are such single points on r²SCAN+rVV10's structures, and not those methods' own minima or saddles.", "search": "The structures were proposed by the potential PET-MAD (PET-MAD-S 1.6, learned from r²SCAN without spin), with D3(BJ) added. For binding, the whole precursor was dropped on the layer from up to 32 starts, and the lowest were briefly annealed with the layer. A reaction's own start counts as bound too, unless the potential's way in to it has a hump that would hinder it. A lower start behind such a hump is noted, or listed as a reaction if it binds by over 1.8 eV. Each search's energies count from the lowest, in DFT, of a few forms of the layer alone, among them any lower one that it had itself made. These reactions were searched, unless a note says otherwise: the sort that is fastest on the clean face and up to two others, at the roomiest places that the layer leaves, and the likeliest of a few sorts of attack on the inhibitor. For each, the precursor was lowered into the layer from up to 32 starts, held with its bonds half made, and annealed. The lowest structures were climbed to saddles, or scanned along those bonds. Where the top was low, the precursor was also drawn back out by stages, to look for a higher point on its way in. DFT then converged the best path's top and its products, but didn't follow the path between them. A saddle has a negative curvature in DFT along the reacting bonds, and may have soft unstable motions besides. Where none was reached, the top is a structure that springs held, without the springs' energy, which can lie above or below the true saddle. Where the way in has a top too, the values are for the one whose free energy at 500 K is estimated to be higher, and each rate takes whichever is higher by its own method and temperature. A second learned potential also annealed some of the best structures, and its structure is used where DFT found that clearly lower. A lower pose or path, or another reaction altogether, may exist.", "states": "All of these are r²SCAN+rVV10's, unless a key names another method. An atom's number is its place in the cell, and a bonded neighbour is any atom within about 1.3 times the sum of the covalent radii, which at a saddle can be a mere contact. Energies count from the surface before the step, with any arriving gas far away. A slab's gap and edges are those of the whole thin slab at its k-points, surface states and underside included, so they aren't the material's own. The dipole is the whole cell's, and is positive where its positive end is on top. The room above a site is the mean distance to the inhibitors' nearest heavy atom from points 1.5, 3 and 4.5 Å above it, each counted up to 6 Å. Positions are those of the precursor and the atoms that hold it, with the vacuum along +z.", "rates": "Rates are by transition-state theory, from each named method's energies on r²SCAN+rVV10's structures, with a value for each temperature. The spread is the range of the methods' logarithms. rev-vdW-DF2 and optB88-vdW are close kin, so their agreement shows little. Gases are ideal, with their translation, rigid rotation, symmetry number and spin. Estimated vibrations come from a rule of ours, which turns a gas's rigid motions into soft vibrations and is fitted to calculated ones, so their prefactors are only typical ones. On 919 calculated states, most of them outside that fit, it misses the free energy's thermal part by 12% on average (about 13-fold in a rate at 280 °C), and by far more with bulky ligands, so it's shifted to match a like calculated state where there is one. For a bulky precursor that is bonded or reacting on an insulator's layer, that shift instead comes from fits of ours to how tightly its structure is held, made on about 4,000 calculated states. With each face left out in turn, they miss those states' thermal part by 5% on average (about threefold in a rate at 250 °C). They're less sure in the most crowded states, and at a top that is no saddle. Every site is taken to cover 0.2 nm², to match the calculated one, to ignore its neighbours and to trap each molecule that strikes it while it's empty. Desorption follows from that by detailed balance. “At once” marks a constant over kT/h, about 10¹³ s⁻¹, where this theory fails and no spread is given. A reaction's rate is how fast an unreacted site is converted for good, if that were its only reaction. A product can fall back until its by-product leaves, or until a further step uses it up, which is assumed to take a second. Only the time that a site spends unreacted is counted, so a rate can exceed that step's. The rate includes the wait for a molecule, so it can't exceed the collisions, and methods that all reach that limit may still differ on the barrier. Tunnelling, other conformers and a weakly bound molecule's free gliding are left out, so the spread isn't the whole error. These are single steps on an ideal face, and not rates of growth."}, "known_errors": ["This method's transition states missed our check against measurements: r²SCAN+rVV10 put 18 of 19, mostly of small molecules on silicon and metals, lower against the gas than experiments do, and was off by 0.38 eV on average (76% of their mean size, or 3.7 decades in a rate at 250 °C), and rev-vdW-DF2 by 0.30 eV (59%). A second check judged r²SCAN+rVV10's mean errors by pass marks that we fixed beforehand. Its measurements are mostly of small molecules, and its desorptions mostly of weakly bound ones, near 200 K. The 55 free-energy barriers to desorption from metals were 22% off, mostly too high, which passes, but is no better than guessing one value for all (rev-vdW-DF2 was 30% off, mostly too low, and misses). Without Au and Ag r²SCAN+rVV10's error is 32%, which would miss. The 31 on bare oxides and graphite were 18% off, which passes (rev-vdW-DF2 was 29% off, and misses). The 20 prefactors of desorption were 1.5 decades off, mostly too high, which only just passes, but is no better than guessing one value for all. The 16 free-energy barriers to a first reaction on metals were 26% off, mostly too low, which misses (rev-vdW-DF2 was 26% off, mostly too low, and misses). The 14 free-energy barriers to a layer's decomposition on metals were 51% off, mostly too high, which misses, and is no better than guessing one value for all (rev-vdW-DF2 was 50% off, and misses). The worst was four times too high, in a perfect layer that left its fragments no free site, and 3 more layers gave no value. The 10 chances that a precursor reacts at a collision were 4.2 decades off, too high in 8, which misses, and is no better than guessing one value for all (rev-vdW-DF2 was 4.0 decades off, too high in 8, and misses). About half of those references are our estimates from the dose that saturates a face, whereas the calculation is for its best site. The 12 chances that H₂ or CH₄ reacts at a collision with a metal were 1.6 decades off, too high in 12, which passes (rev-vdW-DF2 was 1.0 decades off, too high in 10, and passes). The 43 full layers' densities were 27% off, which misses. On metals the outcome was right for 42 of 43 molecules that react on heating, and 18 of 27 that leave whole, which misses. Another 5 of its slowest cases hadn't ended. No rate was checked for a precursor of Mo, Ru or Hf, on a native oxide, or for any precursor on a layer.", "The layer is one packing in a small periodic cell, on an ideal slab, and a missing molecule repeats in every cell. A real layer has a range of gaps, and boundaries and dirt, and can spread aside to make room. A co-reactant can also change it, as by hydrolysing a silane's remaining ligands. So these numbers don't say whether a real film grows. No barrier in a layer has been checked against a measurement.", "Forty cases on layers were searched again, from another seed and with twice the effort. In r²SCAN+rVV10, 76 bound states moved by 0.06 eV on average (5% of the binding), and three were lower by 0.2 to 0.9 eV. 126 reactions' tops moved by 0.15 eV (13% of their mean distance from the gas's level): 12 were lower by 0.2 to 1.3 eV, and 14 higher by 0.2 to 1.0. So the fastest rate at 250 °C moved over a hundredfold on 17 of 75 faces. Both searches share their potentials and their rules for sites, and can miss the same path.", "Outside the rates, energies are electronic ones, extrapolated to no smearing, with no zero-point, thermal or entropy terms and no spin–orbit coupling. They hold for this slab and coverage, and the slab's size wasn't varied for this case.", "These are calculated steps on ideal slabs, and no forecast of whether or where a film grows, even where the methods agree. A rule that we built on such steps called 22 of 50 published cases of selective deposition rightly (44%), where always saying “no selectivity” gets 25.", "The SiOCH slab may not be in its lowest form. "], "doubts": ["This is one patch of 1.5 nm² of one glass, whose sites differ from each other and from other patches'. It has strained small rings, and hollows about 5 Å deep. Its methyls are all on top, where a real low-k film also has them inside, and often pores."], "on_the_full_layer": {"the_layer_alone": {"room_above_the_roomiest_site_Å": 6.0, "gap_eV": {"r²SCAN+rVV10": 5.77, "HSE06-D3(BJ)": 6.85}, "band_edges_from_the_vacuum_eV": {"r²SCAN+rVV10": {"highest_filled": -6.84, "lowest_empty": -1.07}, "HSE06-D3(BJ)": {"highest_filled": -7.72, "lowest_empty": -0.87}}, "dipole_e_Å": 0.14}, "binding": {"value": {"quantity": "adsorption energy of the whole precursor, which is negative where it binds", "eV": {"r²SCAN+rVV10": -0.57, "HSE06-D3(BJ)": -0.63, "optB88-vdW": -0.73, "rev-vdW-DF2": -0.48, "ωB97M-V": -0.59}, "agreement": "The slab's 5 methods with dispersion agree on the sign, and span 0.25 eV, or 44% of r²SCAN+rVV10's value."}, "held_by": "no bond or hydrogen bond, going by distances", "shortest_distances_Å": {"its H to the face's Si": 2.94}, "height_of_its_Ru_above_the_undisturbed_layer's_highest_heavy_atom_Å": 1.0, "bader_charge_of_the_bound_molecule_e": -0.01}, "reactions": [{"sort": "addition of the face's O–H to its tmm ligand and its Ru", "equation": "O–H* + Ru(tmm)(CO)₃ → O–Ru(CO)₃(tmm·H)*"}, {"sort": "loss of its CO to the gas", "equation": "Ru(tmm)(CO)₃ → Ru(tmm)(CO)₂* + CO", "outcome": "DFT converged a saddle. On the way in between the inhibitors, the potential found no hump that lay above both its own top of the reaction and a level 1.1 eV under the gas.", "doubts": ["Some of these results are doubtful; see the notes after them."], "values": [{"quantity": "energy of the saddle, from the layer and the gas apart", "eV": {"r²SCAN+rVV10": 1.19, "HSE06-D3(BJ)": 1.15, "optB88-vdW": 0.94, "rev-vdW-DF2": 1.26, "ωB97M-V": 0.98}, "agreement": "The slab's 5 methods with dispersion agree on the sign, and span 0.32 eV, or 27% of r²SCAN+rVV10's value."}, {"quantity": "barrier, from the bound precursor to the saddle", "eV": {"r²SCAN+rVV10": 1.75, "HSE06-D3(BJ)": 1.78, "optB88-vdW": 1.67, "rev-vdW-DF2": 1.74, "ωB97M-V": 1.58}, "agreement": "The slab's 5 methods with dispersion span 0.20 eV, or 11% of r²SCAN+rVV10's value."}, {"quantity": "that top less the same reaction's on the clean face, each from its own reactants apart, in its own cell and at its own best site, which needn't be the same one", "eV": {"r²SCAN+rVV10": -0.01, "HSE06-D3(BJ)": -0.01, "optB88-vdW": -0.01, "rev-vdW-DF2": 0.05, "ωB97M-V": -0.13}, "agreement": "The slab's 5 methods with dispersion disagree on the sign, and span 0.18 eV."}, {"quantity": "reaction energy with all the products on the surface, from the layer and the gas apart", "eV": {"r²SCAN+rVV10": 0.86, "HSE06-D3(BJ)": 0.78, "optB88-vdW": 0.6, "rev-vdW-DF2": 0.96, "ωB97M-V": 0.51}, "agreement": "The slab's 5 methods with dispersion agree on the sign, and span 0.45 eV, or 52% of r²SCAN+rVV10's value."}, {"quantity": "reaction energy with its last product in the gas, from the layer and the gas apart", "eV": {"r²SCAN+rVV10": 1.05, "HSE06-D3(BJ)": 0.99, "optB88-vdW": 0.86, "rev-vdW-DF2": 1.13, "ωB97M-V": 0.71}, "agreement": "The slab's 5 methods with dispersion agree on the sign, and span 0.42 eV, or 40% of r²SCAN+rVV10's value."}], "states": [{"state": "the reaction's top", "energy_eV": 1.19, "lengths_Å": {"Ru121–O80": 2.71, "Ru121–C132": 2.79}, "height_of_its_Ru_above_the_undisturbed_layer's_highest_heavy_atom_Å": 0.8, "bonded_neighbours_Å": {"O80": "Si75 1.63, Si79 1.67", "Ru121": "C136 1.88, C134 1.88, C123 2.07, C125 2.13, C124 2.25, C122 2.29", "C132": "O133 1.13"}, "bader_charges_e": {"O80": -1.67, "Ru121": 0.87, "C132": 1.14}, "gap_eV": {"r²SCAN+rVV10": 3.0, "HSE06-D3(BJ)": 3.9}, "dipole_e_Å": -0.11}, {"state": "the products on the surface", "energy_eV": 0.86, "lengths_Å": {"Ru121–O80": 2.34, "Ru121–C132": 4.42}, "height_of_its_Ru_above_the_undisturbed_layer's_highest_heavy_atom_Å": 0.5, "bonded_neighbours_Å": {"O80": "Si75 1.65, Si79 1.69, Ru121 2.34", "Ru121": "C136 1.88, C134 1.88, C123 2.06, C125 2.15, C124 2.24, C122 2.26, O80 2.34", "C132": "O133 1.13"}, "bader_charges_e": {"O80": -1.65, "Ru121": 0.89, "C132": 1.22}, "gap_eV": {"r²SCAN+rVV10": 3.76, "HSE06-D3(BJ)": 4.72}, "dipole_e_Å": -0.33}, {"state": "the surface without what leaves", "energy_eV": 1.05, "lengths_Å": {"Ru121–O80": 2.34}, "height_of_its_Ru_above_the_undisturbed_layer's_highest_heavy_atom_Å": 0.5, "bonded_neighbours_Å": {"O80": "Si75 1.65, Si79 1.69, Ru121 2.34", "Ru121": "C136 1.88, C134 1.88, C123 2.06, C125 2.14, C124 2.24, C122 2.26, O80 2.34"}, "bader_charges_e": {"O80": -1.65, "Ru121": 0.89}, "gap_eV": {"r²SCAN+rVV10": 3.76, "HSE06-D3(BJ)": 4.71}, "dipole_e_Å": -0.31}], "positions_Å": {"the reaction's top": "Si75 1.14 8.45 14.36; Si79 -0.75 6.42 14.89; O80 0.09 7.76 15.40; Ru121 0.37 8.05 18.07; C122 2.13 9.48 18.41; C123 0.82 9.98 18.67; C124 -0.03 10.21 17.55; C125 0.16 9.32 19.77; H126 2.76 9.20 19.25; H127 2.63 9.76 17.50; H128 -1.05 10.52 17.72; H129 0.42 10.49 16.61; H130 -0.87 9.58 20.00; H131 0.75 9.01 20.63; C132 2.65 7.07 16.81; O133 3.64 6.71 17.22; C134 0.94 6.53 19.02; O135 1.25 5.65 19.70; C136 -1.44 7.52 18.05; O137 -2.56 7.28 18.17"}, "notes_on_the_results": {"doubts": ["Its saddle wasn't followed down to the reactants and the products."]}}, {"sort": "an attack at a lone pair of the inhibitor's O", "equation": "[C₄H₇O₂]* + Ru(tmm)(CO)₃ → [C₄H₇O₂]Ru(tmm)(CO)₂* + CO", "outcome": "DFT converged a saddle. On the way in between the inhibitors, the potential found no hump that lay above both its own top of the reaction and a level 1.1 eV under the gas.", "doubts": ["Some of these results are doubtful; see the notes after them."], "values": [{"quantity": "energy of the saddle, from the layer and the gas apart", "eV": {"r²SCAN+rVV10": 1.42, "HSE06-D3(BJ)": 1.37, "optB88-vdW": 1.17, "rev-vdW-DF2": 1.4, "ωB97M-V": 1.3}, "agreement": "The slab's 5 methods with dispersion agree on the sign, and span 0.25 eV, or 18% of r²SCAN+rVV10's value."}, {"quantity": "barrier, from the bound precursor to the saddle", "eV": {"r²SCAN+rVV10": 1.99, "HSE06-D3(BJ)": 2.0, "optB88-vdW": 1.9, "rev-vdW-DF2": 1.88, "ωB97M-V": 1.9}, "agreement": "The slab's 5 methods with dispersion span 0.12 eV, or 6% of r²SCAN+rVV10's value."}, {"quantity": "reaction energy with all the products on the surface, from the layer and the gas apart", "eV": {"r²SCAN+rVV10": 0.94, "HSE06-D3(BJ)": 0.8, "optB88-vdW": 0.67, "rev-vdW-DF2": 0.94, "ωB97M-V": 0.68}, "agreement": "The slab's 5 methods with dispersion agree on the sign, and span 0.27 eV, or 29% of r²SCAN+rVV10's value."}, {"quantity": "reaction energy with its last product in the gas, from the layer and the gas apart", "eV": {"r²SCAN+rVV10": 1.12, "HSE06-D3(BJ)": 1.01, "optB88-vdW": 0.92, "rev-vdW-DF2": 1.11, "ωB97M-V": 0.87}, "agreement": "The slab's 5 methods with dispersion agree on the sign, and span 0.25 eV, or 22% of r²SCAN+rVV10's value."}], "states": [{"state": "the reaction's top", "energy_eV": 1.42, "lengths_Å": {"Ru121–O113": 2.66, "Ru121–C132": 2.68}, "height_of_its_Ru_above_the_undisturbed_layer's_highest_heavy_atom_Å": 1.9, "bonded_neighbours_Å": {"O113": "C111 1.21", "Ru121": "C134 1.88, C136 1.88, C123 2.07, C125 2.13, C122 2.26, C124 2.29", "C132": "O133 1.14"}, "bader_charges_e": {"O113": -1.22, "Ru121": 0.89, "C132": 1.12}, "gap_eV": {"r²SCAN+rVV10": 3.01, "HSE06-D3(BJ)": 3.91}, "dipole_e_Å": -0.55}, {"state": "the products on the surface", "energy_eV": 0.94, "lengths_Å": {"Ru121–O113": 2.22, "Ru121–C132": 6.09}, "height_of_its_Ru_above_the_undisturbed_layer's_highest_heavy_atom_Å": 1.6, "bonded_neighbours_Å": {"O113": "C111 1.22, Ru121 2.22", "Ru121": "C136 1.88, C134 1.88, C123 2.07, C125 2.16, C124 2.25, C122 2.25, O113 2.22", "C132": "O133 1.13"}, "bader_charges_e": {"O113": -1.22, "Ru121": 0.93, "C132": 1.21}, "gap_eV": {"r²SCAN+rVV10": 3.62, "HSE06-D3(BJ)": 4.51}, "dipole_e_Å": -0.72}, {"state": "the surface without what leaves", "energy_eV": 1.12, "lengths_Å": {"Ru121–O113": 2.22}, "height_of_its_Ru_above_the_undisturbed_layer's_highest_heavy_atom_Å": 1.5, "bonded_neighbours_Å": {"O113": "C111 1.22, Ru121 2.22", "Ru121": "C136 1.88, C134 1.88, C123 2.07, C125 2.16, C124 2.25, C122 2.25, O113 2.22"}, "bader_charges_e": {"O113": -1.22, "Ru121": 0.93}, "gap_eV": {"r²SCAN+rVV10": 3.6, "HSE06-D3(BJ)": 4.48}, "dipole_e_Å": -0.73}], "notes_on_the_results": {"doubts": ["Its saddle wasn't followed down to the reactants and the products."]}}], "rates": {"celsius": [150, 250, 350], "gas_pressure_Pa": 10, "log10_collisions_with_a_site_per_second": [4.2, 4.2, 4.1], "the_whole_molecule": {"vibrations": "estimated", "entropy_of_adsorption_J_per_mol_K_at_250_C_and_1_bar": -184, "desorption": {"log10_rate_constant_per_second": {"r²SCAN+rVV10": [12.1, "at once", "at once"], "rev-vdW-DF2": ["at once", "at once", "at once"], "optB88-vdW": [10.2, 11.6, 12.5], "HSE06-D3(BJ)": [11.3, 12.6, "at once"], "ωB97M-V": [11.8, 12.9, "at once"]}}, "log10_share_of_sites_taken_if_it_did_not_react": {"r²SCAN+rVV10": [-7.9, -9.0, -9.7], "rev-vdW-DF2": [-9.0, -9.9, -10.4], "optB88-vdW": [-6.0, -7.4, -8.4], "HSE06-D3(BJ)": [-7.1, -8.4, -9.2], "ωB97M-V": [-7.6, -8.7, -9.5], "spread": [3.0, 2.5, 2.0]}}, "reactions": [{"equation": "O–H* + Ru(tmm)(CO)₃ → O–Ru(CO)₃(tmm·H)*"}, {"equation": "Ru(tmm)(CO)₃ → Ru(tmm)(CO)₂* + CO", "vibrations": "estimated", "over_its_transition_state_from_the_bound_molecule": {"log10_prefactor_per_second_at_250_C": 13.3, "arrhenius_activation_energy_eV_at_250_C": {"r²SCAN+rVV10": 1.73, "rev-vdW-DF2": 1.71, "optB88-vdW": 1.64, "HSE06-D3(BJ)": 1.76, "ωB97M-V": 1.55}, "log10_rate_constant_per_second": {"r²SCAN+rVV10": [-7.3, -3.4, -0.7], "rev-vdW-DF2": [-7.1, -3.2, -0.6], "optB88-vdW": [-6.3, -2.5, 0.0], "HSE06-D3(BJ)": [-7.6, -3.6, -0.9], "ωB97M-V": [-5.2, -1.7, 0.7], "spread": [2.4, 1.9, 1.6]}}, "log10_reverse_rate_constant_per_second": {"r²SCAN+rVV10": [8.5, 9.2, 9.7], "rev-vdW-DF2": [8.8, 9.4, 9.9], "optB88-vdW": [8.4, 9.1, 9.6], "HSE06-D3(BJ)": [7.9, 8.7, 9.3], "ωB97M-V": [6.7, 7.8, 8.5], "spread": [2.1, 1.6, 1.4]}, "desorption_of_its_by_product": {"log10_rate_constant_per_second": {"r²SCAN+rVV10": ["at once", "at once", "at once"], "rev-vdW-DF2": ["at once", "at once", "at once"], "optB88-vdW": [12.9, "at once", "at once"], "HSE06-D3(BJ)": ["at once", "at once", "at once"], "ωB97M-V": ["at once", "at once", "at once"]}}, "log10_chance_that_a_colliding_molecule_reacts_before_it_leaves": {"r²SCAN+rVV10": [-19.4, -16.6, -14.6], "rev-vdW-DF2": [-20.3, -17.3, -15.2], "optB88-vdW": [-16.4, -14.1, -12.5], "HSE06-D3(BJ)": [-19.0, -16.2, -14.3], "ωB97M-V": [-17.0, -14.6, -12.9], "spread": [3.9, 3.2, 2.7]}, "log10_rate_per_site_per_second_if_it_were_the_only_reaction": {"r²SCAN+rVV10": [-15.2, -12.4, -10.4], "rev-vdW-DF2": [-16.1, -13.1, -11.0], "optB88-vdW": [-12.2, -10.0, -8.4], "HSE06-D3(BJ)": [-14.7, -12.0, -10.1], "ωB97M-V": [-12.7, -10.4, -8.8], "spread": [3.9, 3.1, 2.6]}}, {"equation": "[C₄H₇O₂]* + Ru(tmm)(CO)₃ → [C₄H₇O₂]Ru(tmm)(CO)₂* + CO, where the inhibitor's group is in square brackets", "vibrations": "estimated", "over_its_transition_state_from_the_bound_molecule": {"log10_prefactor_per_second_at_250_C": 13.5, "log10_rate_constant_per_second": {"r²SCAN+rVV10": [-9.9, -5.4, -2.4], "rev-vdW-DF2": [-8.6, -4.4, -1.5], "optB88-vdW": [-8.8, -4.6, -1.7], "HSE06-D3(BJ)": [-10.0, -5.5, -2.5], "ωB97M-V": [-8.8, -4.6, -1.7], "spread": [1.4, 1.1, 1.0]}}, "log10_rate_per_site_per_second_if_it_were_the_only_reaction": {"r²SCAN+rVV10": [-17.8, -14.4, -12.1], "rev-vdW-DF2": [-17.6, -14.3, -12.0], "optB88-vdW": [-14.8, -12.0, -10.1], "HSE06-D3(BJ)": [-17.1, -13.9, -11.7], "ωB97M-V": [-16.4, -13.3, -11.2], "spread": [3.0, 2.4, 2.0]}}]}}, "run_times": ["annealing of the layer with the learned potential PET-MAD and D3(BJ) (120 atoms): 326 s on 16 vCPUs (Intel Xeon).", "search for the precursor's poses on the layer with the learned potential PET-MAD and D3(BJ) (137 atoms): 576 s on 16 vCPUs (Intel Xeon).", "search for the precursor's reaction in the layer with the learned potential PET-MAD and D3(BJ), 3 runs (137 atoms): 1,850 to 2,276 s each on 16 vCPUs (Intel Xeon).", "r²SCAN+rVV10 relaxation of a molecule in the DFT code, with the learned potential PET-MAD choosing the steps, 2 runs (2 to 17 atoms): 14 to 42 s each on 8 vCPUs (AMD EPYC).", "r²SCAN+rVV10 single point of a molecule in the DFT code, with a search for lower electronic states, 2 runs (2 to 17 atoms): 18 to 45 s each on 8 vCPUs (AMD EPYC).", "r²SCAN+rVV10 relaxation, with the learned potential PET-MAD choosing the steps, 12 runs (120 to 137 atoms): 44 to 207 s each on 16 vCPUs (AMD EPYC, Intel Xeon).", "anneals by molecular dynamics, and relaxations with a learned potential, and not DFT, 5 runs (137 atoms): 84 to 202 s each on one shared H100.", "r²SCAN+rVV10 single point, with a search for lower electronic states, 10 runs (120 to 137 atoms): 58 to 276 s each on 16 vCPUs (AMD EPYC, Intel Xeon).", "r²SCAN+rVV10 search for a saddle in the DFT code, with the learned potential PET-MAD choosing the steps, 5 runs (137 atoms): 196 to 964 s each on 16 vCPUs (AMD EPYC, Intel Xeon).", "rev-vdW-DF2 single point, with a search for lower electronic states (120 atoms): 179 s on 16 vCPUs (Intel Xeon).", "optB88-vdW single point, with a search for lower electronic states (120 atoms): 92 s on 16 vCPUs (Intel Xeon).", "HSE06-D3(BJ) single point, with a search for lower electronic states (120 atoms): 252 s on 16 vCPUs (Intel Xeon).", "ωB97M-V single point, with a search for lower electronic states (120 atoms): 891 s on 16 vCPUs (Intel Xeon).", "rev-vdW-DF2 single point of a molecule in the DFT code, with a search for lower electronic states, 2 runs (2 to 17 atoms): 12 to 36 s each on 8 vCPUs (AMD EPYC).", "optB88-vdW single point of a molecule in the DFT code, with a search for lower electronic states, 2 runs (2 to 17 atoms): 10 to 38 s each on 8 vCPUs (AMD EPYC).", "HSE06-D3(BJ) single point of a molecule in the DFT code, with a search for lower electronic states (17 atoms): 16 s on one H200.", "ωB97M-V single point of a molecule in the DFT code, with a search for lower electronic states (17 atoms): 24 s on one H200.", "HSE06-D3(BJ) single point of a molecule in the DFT code, with a search for lower electronic states (2 atoms): 11 s on 8 vCPUs (AMD EPYC).", "ωB97M-V single point of a molecule in the DFT code, with a search for lower electronic states (2 atoms): 28 s on 8 vCPUs (AMD EPYC).", "rev-vdW-DF2 single points on 9 structures in the DFT code, with a search for lower electronic states (137 atoms): 1,094 s on 16 vCPUs (Intel Xeon).", "optB88-vdW single points on 9 structures in the DFT code, with a search for lower electronic states (137 atoms): 1,112 s on 16 vCPUs (Intel Xeon).", "HSE06-D3(BJ) single points on 9 structures in the DFT code, with a search for lower electronic states (137 atoms): 2,853 s on 16 vCPUs (Intel Xeon).", "ωB97M-V single points on 9 structures in the DFT code, with a search for lower electronic states (137 atoms): 23,085 s on 16 vCPUs (Intel Xeon)."]}